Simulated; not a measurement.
{"property": "formation energy and charge levels of a defect in a 2D semiconductor or insulator", "host": "monolayer HfSe₂ (1T)", "formula": "HfSe2", "defect": "As on a site of Se", "symbol": "As_Se", "series": ["Atoms on a site of Se, in monolayer HfSe₂, with what is put in changing", "Monolayers with As on the site of an anion, with the host changing"], "method": "Plane-wave PAW DFT in our DFT code, on a free-standing monolayer that repeats only in its plane, with no symmetry and no vibrations. r²SCAN+rVV10 made 59 rough relaxations in a cell of 36 sites at one k-point, from different sites, remade bonds, random moves and net spins, and from the lowest neutral shapes among 120 relaxations in the learned potential PET-MAD and in another. r²SCAN+rVV10 relaxed the lowest few at each charge in the main cell of 108 sites at Γ, and HSE06, which has no dispersion here, relaxed the lowest few of those, and each charge's shape at the next. r²SCAN+rVV10 also tried HSE06's lowest. rev-vdW-DF2 relaxed only r²SCAN+rVV10's lowest, or failing that HSE06's. Each of these three functionals has its own lattice, which is held. Forces were brought under 0.025 eV/Å. The charges from −2 to +2 were tried. The screened hybrid is a single point on HSE06's structure. It is r²SCAN with a share of exact exchange that follows the sheet's calculated screening, from 8% at short range to 100% at long range. Spin–orbit coupling is only in the values that name it, which are single points with any moment along the normal. Each listed charge's lowest state in the main cell was tested by our DFT code's search for lower electronic states. A charged cell is corrected to a lone defect by our own form of the dielectric-slab correction (after Komsa and others, Phys. Rev. X 4, 031044), with r²SCAN+rVV10's static polarisabilities and the far atoms' potentials.", "lab_check_and_known_error": "This kind missed its lab check for levels, sites and ionisation energies, and passed it for the type of doping. The levels were measured by tunnelling in Mo and W dichalcogenides on substrates, while these sheets are free, and are themselves uncertain by 0.1 to 0.35 eV. With spin–orbit shifts added, HSE06's one-electron levels missed 21 measured depths by 0.30 eV on average (14% of the gap, against a mark of 10%), mostly by being shallower, and ordered 87% of clearly different pairs rightly. Its charge transition levels missed 12 by 0.29 eV (15%), the screened hybrid's by 0.27 (14%), and both ordered only 55% rightly. HSE06 had the measured type of doping in 24 of 26 cases, and the site, shape or spin in 10 of 14, some of them measured on thicker crystals, and two hosts' ionisation energies missed by 3% on average. Before doubtful measurements were set aside those were 25 of 29, 10 of 15 and, for three hosts, 6%. No formation energy was checked against a measurement. In r²SCAN+rVV10, and mostly in Mo and W dichalcogenides, a cell about twice as large moved formation energies and levels by 0.02 eV on average (under 1% of the mean energy or gap), though a shallow carrier's can move by 0.2. In that functional VASP repeated 49 formation energies to 0.02 eV on average (0.7% of their mean size), and 99 levels to under 0.01 eV (0.3% of the gap). In 59 cases from across this kind, a search with three times the starts found an HSE06 state that was over 0.1 eV lower (4% of a typical gap) at 10 of 195 charges, by up to 0.85 eV, though at none in a Mo or W dichalcogenide.", "definitions": "A defect counts as named while its guests stay near their sites and no other atom leaves its own by most of a bond. Other defects of the same atoms, such as swaps, weren't searched in full. Charge transition levels are thermodynamic, between the lowest shapes and spins found at each charge, and include the weakly screened energy of charging a sheet in vacuum. Of the band gaps, only the screened hybrid's and G₀W₀'s have that energy too, so a level just beyond another method's edge (a negative depth) can be inside a free sheet's gap. The screened hybrid's depths can be a few tenths of an eV too large, as its gap is mostly wider than G₀W₀'s and lacks spin–orbit coupling. A substrate or a dielectric would narrow the gap, and make donors and acceptors shallower. A carrier spreads over the cell if its mean weight on the outer half of the atoms is over 60% of that on all. A charge that is only such a carrier isn't counted, and a method that doesn't hold a charge has no value for its levels. A defect that is positive at mid-gap acts as a donor, and one that is negative as an acceptor, while a neutral one may still be a deep trap. There two charges are given where a level lies within 0.1 eV, and a neutral defect's spread carrier counts as given up. The screening length is 2π times the in-plane polarisability. One-electron levels are Kohn–Sham eigenvalues above that method's valence band, aligned by the far atoms with no charge correction. They're among the ten bands on either side of the last filled one, less those that spread over the cell. Without spin or spin–orbit coupling each holds two electrons. HSE06's solid reservoirs have r²SCAN+rVV10's cells, which are scaled to its own minimum unless they hold layers, chains or molecules. In a limit that is rich in one of the host's elements, the monolayer sets the other's, and no further compound is considered. A method in which the monolayer is unstable against its elements has no such limits. Heights count from the bent sheet, and nearest atoms are in Å from the defect's middle, with z along the normal. Moments are Hirshfeld's. A small v is a vacancy.", "notes": ["At the charge -2, r²SCAN+rVV10 didn't hold a further electron at the defect.", "In the screened hybrid the charge +2 is stable over less than 0.15 eV, which is within the method's error."], "host_values": {"lattice_constants_Å": {"HSE06": [3.771], "r²SCAN+rVV10": [3.755], "rev-vdW-DF2": [3.75]}, "bonds_in_HSE06_Å": {"Hf–Se": [2.68]}, "band_gap_eV": {"HSE06": 1.36, "screened hybrid": 2.06, "r²SCAN+rVV10": 0.95, "rev-vdW-DF2": 0.57, "r²SCAN+rVV10 with spin–orbit coupling": 0.78, "G₀W₀ from r²SCAN, on HSE06's structure": 2.03}, "valence_band_from_the_vacuum_eV": {"HSE06": -6.14, "screened hybrid": -6.49, "r²SCAN+rVV10": -5.9, "rev-vdW-DF2": -5.69, "r²SCAN+rVV10 with spin–orbit coupling": -5.71}, "static_screening_length_in_r²SCAN+rVV10_Å": 133.8, "formation_energy_eV_per_formula_unit": {"HSE06": -4.65, "r²SCAN+rVV10": -4.4, "rev-vdW-DF2": -3.82}}, "formation_energy_when_neutral_eV": {"caution": "Some of these results are doubtful; see the notes after them.", "from solid As (R-3m) and solid Se (P3_121)": {"HSE06": 2.62, "r²SCAN+rVV10": 2.38, "rev-vdW-DF2": 2.02}, "on the two limits": "They are lower bounds, since a guest's own compounds with the host's elements may form first, which can raise them by several eV.", "Hf-rich, with As from solid As (R-3m)": {"HSE06": 0.3, "r²SCAN+rVV10": 0.18, "rev-vdW-DF2": 0.1}, "Se-rich, with As from solid As (R-3m)": {"HSE06": 2.62, "r²SCAN+rVV10": 2.38, "rev-vdW-DF2": 2.02}, "notes_on_the_results": {"caution": ["A carrier spreads over the cell, so this value depends on the cell's size. In r²SCAN+rVV10 it moves by +0.20 eV from Γ to the zone's boundary."]}}, "charge_with_the_Fermi_level_at_mid_gap": {"HSE06": "-1", "screened hybrid": "-1", "r²SCAN+rVV10": "-1", "rev-vdW-DF2": "-1"}, "charges_stable_within_the_gap": {"HSE06": [1, -1], "screened hybrid": [2, 1, 0, -1]}, "charge_transition_levels": [{"transition": "(+2/+1)", "caution": "Some of these results are doubtful; see the notes after them.", "from_the_vacuum_eV": {"HSE06": -6.44, "screened hybrid": -6.47, "r²SCAN+rVV10": -6.35, "r²SCAN+rVV10 with spin–orbit coupling": -6.25}, "above_the_valence_band_eV": {"HSE06": -0.31, "screened hybrid": 0.02, "r²SCAN+rVV10": -0.45, "r²SCAN+rVV10 with spin–orbit coupling": -0.53}, "below_the_conduction_band_eV": {"HSE06": 1.67, "screened hybrid": 2.03, "r²SCAN+rVV10": 1.4, "r²SCAN+rVV10 with spin–orbit coupling": 1.32}, "notes_on_the_results": {"caution": ["The defect overlaps its images, so this value depends on the cell's size. In r²SCAN+rVV10 it moves by -0.13 eV from Γ to the zone's boundary. At the charge +2 the carrier is lower when spread over the cell in r²SCAN+rVV10, where a higher state that holds it is counted."]}}, {"transition": "(+1/0)", "caution": "Some of these results are doubtful; see the notes after them.", "from_the_vacuum_eV": {"HSE06": -5.81, "screened hybrid": -5.98, "r²SCAN+rVV10": -6.18, "rev-vdW-DF2": -6.21, "r²SCAN+rVV10 with spin–orbit coupling": -6.31}, "above_the_valence_band_eV": {"HSE06": 0.33, "screened hybrid": 0.51, "r²SCAN+rVV10": -0.28, "rev-vdW-DF2": -0.52, "r²SCAN+rVV10 with spin–orbit coupling": -0.6}, "below_the_conduction_band_eV": {"HSE06": 1.03, "screened hybrid": 1.54, "r²SCAN+rVV10": 1.23, "rev-vdW-DF2": 1.09, "r²SCAN+rVV10 with spin–orbit coupling": 1.38}, "notes_on_the_results": {"caution": ["A carrier spreads over the cell at one of the two charges, so this value depends on the cell's size. In r²SCAN+rVV10 it moves by +0.07 eV from Γ to the zone's boundary. In HSE06 the charge 0 is never the lowest (negative U)."]}}, {"transition": "(0/-1)", "caution": "Some of these results are doubtful; see the notes after them.", "from_the_vacuum_eV": {"HSE06": -5.87, "screened hybrid": -5.9, "r²SCAN+rVV10": -5.67, "rev-vdW-DF2": -5.48, "r²SCAN+rVV10 with spin–orbit coupling": -5.5}, "above_the_valence_band_eV": {"HSE06": 0.27, "screened hybrid": 0.6, "r²SCAN+rVV10": 0.22, "rev-vdW-DF2": 0.21, "r²SCAN+rVV10 with spin–orbit coupling": 0.21}, "below_the_conduction_band_eV": {"HSE06": 1.09, "screened hybrid": 1.46, "r²SCAN+rVV10": 0.73, "rev-vdW-DF2": 0.36, "r²SCAN+rVV10 with spin–orbit coupling": 0.57}, "notes_on_the_results": {"caution": ["A carrier spreads over the cell, so this is a shallow, band-like level whose depth is mostly set by the cell's size, above all in the screened hybrid. In r²SCAN+rVV10 it moves by -0.20 eV from Γ to the zone's boundary. In HSE06 the charge 0 is never the lowest (negative U)."]}}, {"transition": "(+1/-1)", "from_the_vacuum_eV": {"HSE06": -5.84, "screened hybrid": -5.94, "r²SCAN+rVV10": -5.92, "rev-vdW-DF2": -5.85, "r²SCAN+rVV10 with spin–orbit coupling": -5.91}, "above_the_valence_band_eV": {"HSE06": 0.3, "screened hybrid": 0.55, "r²SCAN+rVV10": -0.03, "rev-vdW-DF2": -0.15, "r²SCAN+rVV10 with spin–orbit coupling": -0.19}, "below_the_conduction_band_eV": {"HSE06": 1.06, "screened hybrid": 1.5, "r²SCAN+rVV10": 0.98, "rev-vdW-DF2": 0.72, "r²SCAN+rVV10 with spin–orbit coupling": 0.98}}], "agreement_of_the_methods": "HSE06, r²SCAN+rVV10 and rev-vdW-DF2 agree on the sign of the formation energy from the elements, and span 0.60 eV, or 23% of the largest. HSE06, screened hybrid, r²SCAN+rVV10 and rev-vdW-DF2 agree on its charge at mid-gap. From the vacuum, the 3 functionals' (+2/+1) levels span 0.12 eV, or 9% of HSE06's gap. From the vacuum, the 4 functionals' (+1/0) levels span 0.40 eV, or 29% of HSE06's gap. From the vacuum, the 4 functionals' (0/-1) levels span 0.42 eV, or 31% of HSE06's gap. From the vacuum, the 4 functionals' (+1/-1) levels span 0.10 eV, or 7% of HSE06's gap.", "states": [{"charge": 2, "method": "HSE06", "net_spin_μB": 1, "structure": "One As lies 0.63 Å inwards and 0.46 Å sideways from a site of Se, with 1 Se at 2.51 Å and 3 Hf at 2.66 (×2) and 3.03 Å.", "largest_moments_μB": ["As 0.46", "Se 0.08", "Se 0.08", "Hf 0.06", "Se 0.05", "Se 0.05"], "Bader_charges_e": ["As -0.41"], "one_electron_levels_in_the_gap_eV": {"HSE06": ["0.61: down, empty, 45% on Se, 38% on As, 18% on Hf"], "r²SCAN+rVV10 with spin–orbit coupling": ["0.02: empty"]}, "charge_correction_eV": 1.77, "nearest_atoms": ["As 0.00 0.00 0.91", "Se -1.24 -0.71 -1.15", "Hf 0.62 -2.39 -0.08", "Hf -1.76 1.73 -0.08", "Hf 2.40 1.39 -0.30", "Se -1.38 -3.10 1.57", "Se -3.38 0.35 1.57", "Se 0.32 2.46 -1.62", "Se 2.29 -0.95 -1.62", "Se 2.23 3.39 1.42", "Se 4.05 0.23 1.42", "Se 2.40 -3.14 1.55", "Se -1.52 3.65 1.55", "Hf -3.41 -1.97 0.17"]}, {"charge": 1, "method": "HSE06", "net_spin_μB": 0, "structure": "One As lies 0.50 Å inwards and 0.35 Å sideways from a site of Se, with 1 Se at 2.56 Å and 3 Hf at 2.64 (×2) and 2.83 Å. The sheet bends by 0.2 Å across the cell.", "Bader_charges_e": ["As -0.69"], "one_electron_levels_in_the_gap_eV": {"HSE06": [], "r²SCAN+rVV10 with spin–orbit coupling": []}, "charge_correction_eV": 0.45, "nearest_atoms": ["As 0.00 0.00 1.10", "Se -1.29 -0.74 -0.99", "Hf 0.55 -2.37 0.07", "Hf -1.78 1.66 0.07", "Hf 2.15 1.24 -0.26", "Se -1.50 -3.21 1.67", "Se -3.52 0.31 1.67", "Se 3.96 0.18 1.43", "Se 2.13 3.34 1.43", "Se 0.17 2.46 -1.63", "Se 2.22 -1.08 -1.63", "Se -1.58 3.65 1.63", "Se 2.37 -3.19 1.63", "Hf -3.47 -2.00 0.29"], "next_states_found": [{"higher_by_eV": {"HSE06": 0.24}, "net_spin_μB": 0, "structure": "One As lies 0.13 Å outwards and 0.43 Å sideways from a site of Se, with 1 Se at 2.48 Å and 3 Hf at 2.75, 2.77 and 3.09 Å. Of the host's atoms, these have drawn apart: Hf–Se from 2.68 to 3.77 Å. The sheet bends by 0.2 Å across the cell."}, {"higher_by_eV": {"HSE06": 0.33}, "net_spin_μB": 2, "structure": "One As lies 0.13 Å outwards from a site of Se, with 3 Hf at 2.83 Å. The sheet bends by 0.2 Å across the cell."}]}, {"charge": 0, "method": "HSE06", "net_spin_μB": 1, "structure": "One As lies 0.05 Å outwards from a site of Se, with 3 Hf at 2.62 Å.", "largest_moments_μB": ["As 0.09"], "Bader_charges_e": ["As -1.17"], "holes_spread_over_the_cell": 1, "one_electron_levels_in_the_gap_eV": {"HSE06": [], "r²SCAN+rVV10 with spin–orbit coupling": []}, "nearest_atoms": ["As 0.00 0.00 1.64", "Hf -0.01 -2.11 0.08", "Hf -1.83 1.04 0.08", "Hf 1.82 1.05 0.07", "Se 1.89 -3.27 1.59", "Se -1.89 3.28 1.59", "Se 1.88 3.28 1.57", "Se -1.91 -3.28 1.59", "Se -0.01 2.18 -1.54", "Se 3.79 -0.01 1.58", "Se -1.91 -1.10 -1.54", "Se 1.88 -1.11 -1.54", "Se -3.80 -0.01 1.59"], "next_states_found": [{"higher_by_eV": {"HSE06": 0.06}, "net_spin_μB": 1, "structure": "One As lies 0.06 Å inwards from a site of Se, with 3 Hf at 2.66 (×2) and 2.70 Å."}]}, {"charge": -1, "method": "HSE06", "net_spin_μB": 0, "structure": "One As lies 0.06 Å outwards from a site of Se, with 3 Hf at 2.60 Å.", "Bader_charges_e": ["As -1.24"], "one_electron_levels_in_the_gap_eV": {"HSE06": [], "r²SCAN+rVV10 with spin–orbit coupling": []}, "charge_correction_eV": 0.45, "nearest_atoms": ["As 0.00 0.00 1.68", "Hf 0.00 -2.09 0.13", "Hf 1.81 1.05 0.13", "Hf -1.81 1.05 0.13", "Se 1.89 -1.09 -1.50", "Se 0.00 2.18 -1.50", "Se -1.89 -1.09 -1.50", "Se -1.90 3.30 1.61", "Se 3.81 -0.01 1.61", "Se 1.90 3.30 1.61", "Se -3.81 -0.01 1.61", "Se 1.91 -3.30 1.61", "Se -1.91 -3.30 1.61"]}], "run_times": ["r²SCAN+rVV10 single point in our DFT code (36 atoms): 17 s on 4 vCPUs (AMD EPYC).", "r²SCAN+rVV10 rough relaxations of the search, up to eight in turn, in our DFT code, 17 runs (36 atoms): 28 to 842 s each on 4 vCPUs (AMD EPYC 9755).", "relaxations with a learned potential, and not DFT (36 atoms): 6 s on one shared H100.", "relaxations with the learned potential PET-MAD, and not DFT (36 atoms): 138 s on 16 vCPUs (AMD EPYC).", "r²SCAN+rVV10 single point in our DFT code, 6 runs (108 atoms): 53 to 249 s each on 16 vCPUs (AMD EPYC, AMD EPYC 9755, Intel Xeon 6975P-C).", "r²SCAN+rVV10 relaxation in our DFT code, 10 runs (108 atoms): 199 to 734 s each on 16 vCPUs (AMD EPYC 9755, Intel Xeon 6975P-C).", "HSE06 single point in our DFT code (108 atoms): 14 s on one H200.", "HSE06 relaxation in our DFT code, 10 runs (108 atoms): 15 to 40 s each on one H100.", "HSE06 search for a lower electronic state in our DFT code, 4 runs (108 atoms): 44 to 69 s each on one H100.", "r²SCAN+rVV10 search for a lower electronic state in our DFT code, 4 runs (108 atoms): 513 to 1,213 s each on 16 vCPUs (AMD EPYC 9755, Intel Xeon 6975P-C, Intel Xeon Platinum 8488C).", "screened hybrid single point in our DFT code (108 atoms): 35 s on one H200.", "screened hybrid single point with a search for a lower electronic state in our DFT code, 4 runs (108 atoms): 63 to 218 s each on one H100.", "rev-vdW-DF2 single point in our DFT code (108 atoms): 38 s on 16 vCPUs (AMD EPYC).", "rev-vdW-DF2 relaxation with a search for a lower electronic state in our DFT code, 4 runs (108 atoms): 123 to 538 s each on 16 vCPUs (AMD EPYC 9755, Intel Xeon Platinum 8488C).", "r²SCAN+rVV10 spin–orbit single point in our DFT code (108 atoms): 21 s on one H100.", "r²SCAN+rVV10 spin–orbit single point with a search for a lower electronic state in our DFT code, 4 runs (108 atoms): 30 to 82 s each on one H100."]}